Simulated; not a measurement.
{"material": "amorphous SiO₂/largely crystalline HfO₂ with an oxide layer of 75% Pm and 25% W", "family": "dipole layers between amorphous silica and largely crystalline hafnia", "design": {"dopant": "W", "codopant": "Pm", "share": 75}, "added_cations_1e14_per_cm2": {"Pm": 5.44, "W": 1.81}, "method": "Learned potentials made this structure. NEP89 quenched the two films, and PET-MAD relaxed them, and then, with every mass set to 25 u, melted the middle of the stack at 5000 K, held it at 3200 K for 4.5 ps, cooled it to 1400 K in 9 ps and then to 100 K, and relaxed it. r²SCAN in our DFT code at 500 eV (PAW, Γ point, dipole correction) then relaxed it for up to 12 steps, towards 0.12 eV/Å. Atoms tagged 0 stayed where the potentials put them, and those tagged 2 moved as one body. The undoped stacks' and crystalline oxides' values were calculated beforehand in our DFT code, with the same PAW files. A threshold shift is the vacuum step of a blank, which is the same stack with a layer of HfO₂, less this stack's. The learned potential is poor for open 4f shells, so it melted La in place of Pm, and only the DFT relaxation tells the two apart. There Pm is trivalent, with its 4f electrons held in the core, so their levels are left out of the gap.", "check_against_measurements": "This method missed its check: for six elements, differences between mean shifts were 0.32 V off, where 0.25 was allowed and predicting no change gives 0.44. That supports a large change's direction, and not its size. The other quantities are unchecked. No measured shift was compared for Pm. No measured shift was compared for W.", "limits": "There is no silicon channel, gate metal or fixed charge, and the layer was put at the interface by hand. The potentials have no explicit long-range electrostatics. PET-MAD's energies favour large dipoles more than r²SCAN's do, so it probably exaggerates differences between layers. The slab's free faces can set its gap. The melt's height is fixed by an assumed volume for each oxide, which the added thickness mostly repeats.", "note": "This is one small glass. Its step scatters from glass to glass by 0.6 to 1.2 V, depending on the layer, so only the mean of many is a prediction. A state's shares are as our DFT code divides it among the atoms, and another division would give other shares.", "caution": "Some of these results are doubtful; see the notes after them.", "zero_of_the_shifts": "The blank only adds HfO₂ to HfO₂, which should shift nothing, yet its vacuum step lies 0.26 ± 0.05 V from that of the stack with no layer, for an unknown cause. So the zero of these shifts is unsure by about that much, and those from the blank were mostly more negative than the measured ones.", "threshold_shift_of_all_cells_V": {"mean": -0.418, "standard_error": 0.075, "cells": 128, "mean_from_the_stack_with_no_layer": -0.153}, "r2SCAN": {"vacuum_step_hafnia_less_silica_eV": -1.957, "slab_gap_eV": 3.462, "highest_filled_state_shares": {"O": 0.96, "Si": 0.01, "Hf": 0.01, "Pm": 0.01, "W": 0.0}, "lowest_empty_state_shares": {"O": 0.43, "Si": 0.0, "Hf": 0.57, "Pm": 0.0, "W": 0.0}, "threshold_shift_V": 0.282, "largest_force_left_eV_per_angstrom": 0.094, "dopants": {"Pm": {"effective_coordination_number": 5.32, "oxygen_bond_angstrom": 2.379, "share_of_its_oxygens_on_Si": 0.55, "share_of_its_oxygens_on_Hf": 0.48}, "W": {"effective_coordination_number": 4.29, "oxygen_bond_angstrom": 1.812, "share_of_its_oxygens_on_Si": 0.22, "share_of_its_oxygens_on_Hf": 0.44}}, "Si_O_Si_bridges": 40, "oxygens_on_one_Si": 16, "O_O_bonds": 0}, "structure_from_the_learned_potentials": {"cell_angstrom": [10.5, 10.5, 30.0], "elements": "O O O Si O O O Si Si Si O O O O Si O O O O O O O O O O Si Si O O O Si Si O Si O O Si O O O Si Si Si O Si O O Si O O O O O O O O Si O Si O O Si Si O Si O Si Si O Si O O O Hf O O Hf O O Hf O O O Hf O O Hf Hf Hf O O Hf Hf O O O Hf Hf O O O O O O O Hf O Hf Hf Hf O O O O O O O Hf O O Hf O O Hf O Hf O O O Hf Hf O Hf O O O O O O O O Hf Hf O O O O O O Pm O W O O Pm Pm O Pm O O O Pm O W O O Pm", "tags": "10011101101011011000001010011010111000100000101001110010001011000011011122122111111212222111221121222212211112121222111122112111111121211222212111111111111111111111111", "positions_angstrom": [[6.924, 2.288, 12.179], [8.244, 7.063, 5.232], [1.873, 1.411, 7.051], [3.722, 5.543, 11.163], [2.373, 8.644, 12.191], [2.514, 6.312, 10.249], [1.326, 9.439, 7.32], [6.898, 6.058, 11.052], [9.669, 2.582, 9.669], [7.905, 9.722, 8.528], [0.15, 2.076, 10.814], [9.821, 8.393, 6.51], [9.162, 6.399, 13.304], [8.203, 1.902, 9.956], [4.308, 3.884, 6.44], [4.671, 9.123, 10.996], [5.939, 3.388, 9.897], [9.495, 9.501, 8.857], [7.973, 9.884, 5.317], [5.726, 4.216, 5.717], [7.394, 2.097, 5.584], [3.8, 10.243, 7.546], [8.578, 3.61, 14.75], [7.485, 3.846, 7.634], [7.463, 5.857, 9.522], [7.238, 3.66, 6.021], [0.405, 1.994, 6.801], [9.39, 4.182, 9.491], [5.253, 6.073, 10.935], [1.698, 5.361, 7.787], [7.351, 1.015, 13.092], [2.68, 9.256, 8.168], [3.567, 4.022, 10.579], [6.035, 9.979, 10.862], [3.088, 0.491, 12.007], [7.784, 0.582, 7.647], [1.443, 4.853, 6.257], [3.001, 4.612, 5.746], [2.962, 4.382, 15.208], [8.394, 4.509, 5.242], [8.338, 4.94, 8.492], [3.43, 1.327, 7.441], [1.965, 6.646, 8.726], [0.536, 7.417, 8.783], [8.556, 7.903, 12.815], [4.382, 4.26, 8.044], [7.463, 4.974, 12.13], [0.031, 8.687, 7.913], [7.431, 8.528, 7.489], [2.364, 9.684, 9.71], [8.902, 0.874, 13.32], [9.907, 8.63, 12.279], [0.649, 3.451, 6.164], [0.347, 5.81, 5.453], [7.105, 9.382, 9.851], [4.195, 2.248, 6.353], [9.213, 5.822, 5.768], [9.158, 5.789, 7.395], [6.755, 2.196, 10.577], [9.852, 1.128, 5.92], [5.767, 0.944, 10.28], [3.105, 9.643, 11.15], [8.248, 0.815, 6.093], [3.086, 7.684, 8.108], [8.273, 8.459, 6.074], [10.147, 2.132, 8.196], [1.352, 8.719, 16.072], [4.394, 3.343, 9.376], [3.798, 1.894, 8.913], [6.478, 0.82, 15.961], [1.109, 7.399, 15.198], [7.412, 7.492, 11.687], [9.165, 1.041, 22.492], [5.242, 9.878, 23.193], [7.984, 9.372, 20.425], [3.968, 2.735, 24.39], [5.441, 6.198, 22.88], [9.85, 5.786, 20.554], [9.528, 7.893, 22.032], [3.736, 4.141, 20.321], [1.743, 1.888, 13.989], [7.458, 5.385, 19.594], [5.958, 9.771, 16.105], [2.861, 7.76, 24.137], [7.604, 2.138, 19.829], [1.073, 4.411, 22.697], [5.335, 2.665, 22.85], [7.795, 0.998, 24.028], [0.403, 6.407, 22.68], [5.164, 9.72, 21.112], [2.368, 0.923, 18.597], [3.631, 0.764, 20.363], [2.621, 4.414, 24.0], [3.422, 9.715, 24.585], [8.884, 3.859, 22.23], [7.17, 6.98, 21.827], [0.002, 2.609, 22.957], [1.087, 2.54, 19.211], [6.04, 8.146, 23.682], [6.89, 5.986, 24.378], [3.827, 4.318, 22.354], [6.355, 4.384, 22.473], [5.061, 2.519, 20.668], [8.755, 9.519, 23.99], [1.166, 8.356, 23.227], [6.829, 0.34, 20.487], [4.434, 7.711, 18.721], [4.444, 5.811, 14.813], [8.798, 3.961, 20.188], [8.016, 7.62, 23.552], [0.437, 3.289, 16.084], [9.164, 2.668, 24.51], [10.283, 1.242, 18.131], [1.49, 2.744, 24.562], [1.591, 6.169, 24.441], [1.145, 0.752, 23.022], [5.162, 6.063, 16.628], [8.382, 7.341, 20.142], [5.344, 0.617, 19.041], [1.887, 8.373, 17.641], [10.252, 9.848, 22.429], [3.894, 7.788, 22.479], [2.54, 2.416, 20.701], [6.057, 2.616, 18.469], [6.178, 0.055, 24.768], [5.781, 6.194, 18.501], [0.202, 10.173, 20.551], [2.193, 4.285, 19.003], [7.232, 7.604, 18.382], [3.526, 7.745, 20.511], [9.184, 2.542, 16.919], [7.563, 3.434, 17.508], [7.927, 4.312, 23.875], [4.762, 6.008, 20.6], [6.458, 0.937, 22.464], [1.901, 6.669, 20.746], [2.701, 9.482, 20.003], [6.688, 2.75, 24.358], [9.32, 6.044, 23.888], [3.844, 0.939, 22.514], [4.046, 6.026, 24.399], [0.61, 9.844, 18.68], [2.72, 1.134, 24.161], [4.945, 4.219, 18.664], [7.961, 6.14, 15.528], [9.955, 8.077, 18.882], [7.929, 8.592, 14.123], [4.377, 7.688, 14.41], [0.676, 4.46, 13.45], [4.31, 9.754, 13.85], [6.348, 1.143, 14.379], [7.876, 5.09, 14.09], [10.019, 3.855, 18.486], [5.427, 1.762, 16.739], [0.43, 0.473, 12.322], [4.03, 9.629, 17.501], [3.311, 5.676, 12.714], [0.802, 6.137, 18.678], [6.053, 4.868, 14.21], [6.598, 10.191, 12.374], [2.562, 9.696, 15.537], [8.217, 8.488, 16.321], [10.48, 9.494, 16.511], [1.495, 3.494, 14.646], [10.451, 2.697, 20.792], [8.015, 0.887, 16.476], [1.092, 6.883, 12.891]]}, "structure_after_r2SCAN": {"cell_angstrom": [10.5, 10.5, 30.0], "elements": "O O O Si O O O Si Si Si O O O O Si O O O O O O O O O O Si Si O O O Si Si O Si O O Si O O O Si Si Si O Si O O Si O O O O O O O O Si O Si O O Si Si O Si O Si Si O Si O O O Hf O O Hf O O Hf O O O Hf O O Hf Hf Hf O O Hf Hf O O O Hf Hf O O O O O O O Hf O Hf Hf Hf O O O O O O O Hf O O Hf O O Hf O Hf O O O Hf Hf O Hf O O O O O O O O Hf Hf O O O O O O Pm O W O O Pm Pm O Pm O O O Pm O W O O Pm", "tags": "10011101101011011000001010011010111000100000101001110010001011000011011122122111111212222111221121222212211112121222111122112111111121211222212111111111111111111111111", "positions_angstrom": [[6.94, 2.279, 12.129], [8.244, 7.063, 5.232], [1.873, 1.411, 7.051], [3.638, 5.514, 11.144], [2.263, 8.488, 12.114], [2.47, 6.287, 10.233], [1.326, 9.439, 7.32], [6.825, 6.064, 11.03], [9.63, 2.555, 9.664], [7.905, 9.722, 8.528], [0.048, 2.012, 10.844], [9.821, 8.393, 6.51], [9.052, 6.433, 13.271], [8.148, 1.887, 9.874], [4.308, 3.884, 6.44], [4.57, 9.157, 11.016], [5.916, 3.4, 9.903], [9.495, 9.501, 8.857], [7.973, 9.884, 5.317], [5.726, 4.216, 5.717], [7.394, 2.097, 5.584], [3.8, 10.243, 7.546], [8.454, 3.607, 14.731], [7.485, 3.846, 7.634], [7.426, 5.84, 9.517], [7.238, 3.66, 6.021], [0.405, 1.994, 6.801], [9.37, 4.169, 9.506], [5.171, 6.061, 10.959], [1.698, 5.361, 7.787], [7.253, 0.991, 13.059], [2.68, 9.256, 8.168], [3.523, 3.994, 10.565], [5.953, 9.977, 10.831], [2.864, 0.381, 12.077], [7.784, 0.582, 7.647], [1.443, 4.853, 6.257], [3.001, 4.612, 5.746], [2.846, 4.214, 15.119], [8.394, 4.509, 5.242], [8.338, 4.94, 8.492], [3.43, 1.327, 7.441], [1.965, 6.646, 8.726], [0.536, 7.417, 8.783], [8.448, 7.935, 12.791], [4.382, 4.26, 8.044], [7.37, 5.002, 12.144], [0.031, 8.687, 7.913], [7.431, 8.528, 7.489], [2.316, 9.688, 9.69], [8.785, 0.836, 13.396], [9.821, 8.652, 12.294], [0.649, 3.451, 6.164], [0.347, 5.81, 5.453], [7.046, 9.405, 9.823], [4.195, 2.248, 6.353], [9.213, 5.822, 5.768], [9.158, 5.789, 7.395], [6.727, 2.182, 10.538], [9.852, 1.128, 5.92], [5.702, 0.953, 10.273], [2.963, 9.573, 11.159], [8.248, 0.815, 6.093], [3.086, 7.684, 8.108], [8.273, 8.459, 6.074], [10.147, 2.132, 8.196], [1.051, 8.7, 15.835], [4.38, 3.342, 9.371], [3.798, 1.894, 8.913], [6.026, 0.865, 15.811], [0.951, 7.347, 14.989], [7.343, 7.507, 11.633], [8.484, 1.225, 22.167], [4.561, 10.061, 22.868], [7.385, 9.55, 20.2], [3.287, 2.919, 24.065], [4.76, 6.382, 22.555], [9.26, 5.97, 20.263], [8.863, 8.067, 21.729], [3.127, 4.341, 19.987], [1.4, 1.872, 13.932], [6.879, 5.549, 19.32], [5.427, 9.842, 15.919], [2.18, 7.944, 23.811], [6.98, 2.338, 19.582], [0.392, 4.595, 22.372], [4.654, 2.849, 22.525], [7.114, 1.182, 23.703], [-0.277, 6.591, 22.355], [4.517, 9.904, 20.794], [1.892, 1.124, 18.236], [3.04, 0.982, 20.035], [1.94, 4.598, 23.674], [2.741, 9.899, 24.26], [8.219, 4.038, 21.908], [6.502, 7.168, 21.498], [-0.678, 2.793, 22.632], [0.528, 2.73, 18.837], [5.36, 8.33, 23.356], [6.209, 6.169, 24.052], [3.147, 4.502, 22.029], [5.675, 4.567, 22.148], [4.423, 2.693, 20.37], [8.074, 9.703, 23.665], [0.486, 8.539, 22.902], [6.229, 0.519, 20.195], [3.976, 8.0, 18.452], [4.244, 5.765, 14.569], [8.2, 4.094, 19.866], [7.335, 7.803, 23.226], [0.266, 3.223, 16.168], [8.483, 2.852, 24.184], [9.776, 1.316, 17.872], [0.809, 2.928, 24.237], [0.911, 6.353, 24.116], [0.464, 0.936, 22.696], [4.713, 6.174, 16.425], [7.791, 7.509, 19.852], [4.784, 0.801, 18.74], [1.442, 8.433, 17.454], [9.572, 10.032, 22.103], [3.214, 7.972, 22.153], [1.922, 2.612, 20.348], [5.488, 2.793, 18.148], [5.498, 0.239, 24.442], [5.226, 6.398, 18.27], [-0.395, 10.27, 20.246], [1.604, 4.508, 18.677], [6.704, 7.783, 18.108], [2.93, 7.975, 20.161], [8.708, 2.648, 16.644], [7.049, 3.504, 17.223], [7.246, 4.495, 23.55], [4.116, 6.204, 20.286], [5.778, 1.12, 22.138], [1.289, 6.903, 20.354], [2.078, 9.703, 19.667], [6.008, 2.934, 24.033], [8.639, 6.228, 23.562], [3.164, 1.122, 22.189], [3.365, 6.21, 24.074], [0.131, 9.963, 18.406], [2.04, 1.318, 23.836], [4.383, 4.391, 18.383], [7.896, 6.202, 15.52], [9.344, 8.25, 18.485], [7.746, 8.578, 14.074], [4.417, 7.584, 14.047], [0.492, 4.543, 13.564], [4.188, 9.654, 13.746], [6.122, 1.168, 14.233], [7.782, 5.148, 14.088], [9.43, 4.031, 18.172], [4.923, 1.857, 16.44], [0.296, 0.457, 12.371], [3.5, 9.866, 17.286], [3.113, 5.594, 12.665], [0.181, 6.288, 18.456], [5.979, 4.907, 14.227], [6.529, 10.167, 12.335], [2.323, 9.627, 15.309], [7.887, 8.64, 16.25], [10.152, 9.502, 16.139], [1.28, 3.459, 14.684], [9.853, 2.874, 20.444], [7.515, 0.885, 16.454], [0.901, 6.826, 12.8]]}, "notes_on_the_results": {"known_limit": "Where our DFT code holds a lanthanide's 4f shell in the core, it uses pslibrary's PAW files with an added f projector. That projector was set by agreement with VASP, so a repeat in VASP isn't wholly independent. "}, "run_times": ["melt and quench of 2 cells with the learned potential PET-MAD, 64 runs (167 atoms): 3,200 to 5,192 s each on 4 vCPUs (AMD EPYC, Intel Xeon).", "r²SCAN relaxation in our DFT code, 128 runs (167 atoms): 168 to 844 s each on 16 vCPUs (AMD EPYC, Intel Xeon).", "HSE06 single point in our DFT code, 4 runs (167 atoms): 476 to 1,114 s each on 16 vCPUs (AMD EPYC, Intel Xeon)."]}